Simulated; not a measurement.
{"formula": "TiPd4Al", "space_group": "C2/m", "property": "plasma frequency and Fermi velocity", "method": {"name": "r²SCAN", "program": "The DFT code and BoltzTraP2 26.3.1", "known_error": "In our tests on 28 metals, its plasma frequencies missed the measured ones by 13% in the median and were mostly too high, most of all in the magnets Fe and FeSn, at 1.7 and 2.6 times the measured."}, "notes": ["BoltzTraP2 interpolated the bands from 4606 irreducible k-points. The sums over the Fermi surface are at 300 K, without spin–orbit coupling. The plasma frequency is Drude's, unscreened. All electrons are taken to have one mean free path λ, which isn't calculated. Correlations that make electrons heavier are left out."], "structure": {"cell": {"a": 9.831, "b": 3.066, "c": 6.216, "beta": 108.39}, "sites": [["Ti", "2a", 0, 0, 0], ["Pd", "4i", 0.3432, 0, 0.1766], ["Pd", "4i", 0.3512, 0, 0.6689], ["Al", "2c", 0, 0, 0.5]], "relaxed_in": "r²SCAN", "starting_structure": "a calculated one from the Alexandria database"}, "values": {"plasma_frequency_eV": 4.32, "rms_fermi_velocity_1e5_m_per_s": 4.71, "resistivity_times_mean_free_path_1e-16_ohm_m2": 13.4, "lowest_plasma_frequency_eV": 3.76, "highest_plasma_frequency_eV": 5.04, "resistivity_times_mean_free_path_along_best_axis_1e-16_ohm_m2": 10.4, "resistivity_times_mean_free_path_along_worst_axis_1e-16_ohm_m2": 15.9}, "ground_state": {"method": "r²SCAN", "program": "dft", "energy_above_hull_meV_per_atom": 47, "magnetic_order": "none"}, "notes_on_the_results": {"notes": ["The plasma frequency is 5.04 eV at 6° from c, 4.05 along b and 3.76 at 6° from the normal to the bc plane, with a root mean square of 4.32. On their own k-mesh, these sums have 0.48 states per eV and atom at the Fermi level.", "The resistivity times λ is 10.4 × 10⁻¹⁶ Ω m² at 4° from c, 15.4 at 4° from the normal to the bc plane and 15.9 along b, with a harmonic mean of 13.4."]}, "run_times": {"this_property": ["r²SCAN single point with band energies, 10 runs (6 atoms, 540 k-points): from 11 s (bands at 845 k-points) to 42 s (bands at 1,535 k-points) on 16 vCPUs (Intel Xeon), summing to 3.1 min.", "BoltzTraP2, band interpolation and Boltzmann transport, 3 runs (6 atoms, 5 bands): from 5 s (262 irreducible k-points) to 19 s (1,690 irreducible k-points) on 4 vCPUs (AMD EPYC), summing to 31 s.", "BoltzTraP2, band interpolation and Boltzmann transport (6 atoms, 5 bands, 4,606 irreducible k-points): 59 s on 32 vCPUs (AMD EPYC).", "Together these used 83 vCPU-minutes."]}}